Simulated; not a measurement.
{"formula": "CsFeScTe3", "space_group": "P2_1/m", "property": "refractive index and optical absorption", "method": {"name": "r²SCAN+rVV10 by independent particles, moved to HSE06's gap, without excitons, local fields, phonons or spin–orbit coupling", "program": "dft", "known_error": "We have no test on magnets, and in our tests on 54 other crystals with direct gaps over 1.2 eV, it missed the refractive index measured below the gap by 3% on average."}, "notes": ["HSE06 can open a false gap in a magnetic chalcogenide, pnictide or intermetallic compound of V, Cr, Fe, Co or Ni that is really a metal, or make a real gap far too wide: in one of our tests three times the measured one.", "The onsets share the error of HSE06's gap. In our tests on 44 magnetic insulators of 3d metals, HSE06 missed the measured gap, mostly an edge of absorption, by 0.7 eV on average, and was usually too wide.", "The remaining notes are on the crystal's structure and ground state.", "r²SCAN's large moments can open a gap in a chalcogenide or pnictide of Fe, Co or Ni that is really a metal, as FeSe is, though a real gap may also be over twice as wide.", "r²SCAN+rVV10 can choose the wrong magnetic order, or give one to a crystal that really has none.", "r²SCAN puts the magnetic metals Cr, Fe and Co too low in energy beside many of their compounds, so this crystal's energy above the hull may be too high."], "caution": "Some of these results are doubtful; see the notes after them.", "structure": {"cell": {"a": 10.201, "b": 4.189, "c": 10.547, "beta": 113.76}, "sites": [["Cs", "2e", 0.2124, 0.25, 0.2385], ["Fe", "2e", 0.0658, 0.25, 0.5817], ["Sc", "2e", 0.6643, 0.25, 0.1404], ["Te", "2e", 0.1276, 0.25, 0.8494], ["Te", "2e", 0.5267, 0.25, 0.8432], ["Te", "2e", 0.7839, 0.25, 0.4536]], "relaxed_in": "r²SCAN+rVV10", "starting_structure": "a calculated one from the Open Quantum Materials Database"}, "values": {"refractive_index_at_long_wavelengths": 2.7, "electronic_permittivity": 7.3, "refractive_index_at_589_nm": 2.85, "refractive_index_at_589_nm_by_polarisation": {"at 27° from a": 2.6, "along b": 2.8, "at 51° from c": 3.23}, "birefringence_at_long_wavelengths": 0.539, "birefringence_at_589_nm": 0.63, "abbe_number": null, "onset_of_direct_absorption_at_1_per_μm_eV": 1.46, "onset_above_band_gap_eV": 0.45, "onset_of_direct_absorption_at_10_per_μm_eV": 1.63, "direct_absorption_at_589_nm_per_μm": 13, "efficiency_of_an_ideal_solar_cell_0.5_μm_thick_by_direct_absorption_percent": 20.6}, "ground_state": {"method": "r²SCAN+rVV10", "program": "dft", "energy_above_hull_meV_per_atom": 24, "magnetic_order": "antiferromagnetic", "kind_of_order_is_decided_in_this_method": false}, "notes_on_the_results": {"notes": ["Every transition is moved up by 0.93 eV, which makes the least direct gap 1.08 eV, as in HSE06. The band gap in HSE06 is 1.01 eV, and without phonons nothing is absorbed between the two.", "The transition across r²SCAN+rVV10's least direct gap is forbidden or nearly so: its Kane energy 2|p|²/m is under 0.01 eV. The first transition at that point whose mean Kane energy is 1 eV or more lies 1.83 eV higher.", "Direct absorption that is under 1 per μm, but can still matter in a thick piece, begins at the least direct gap of 1.08 eV.", "Some polarisation reaches 1 per μm at 1.41 eV, and at 1.61 eV all of them do, a spread of 0.20 eV. The first polarisation lies along b and the last at 31° from c, 90° apart. In between, the strongest absorption falls back to 1.3 per μm, at 1.55 eV.", "Up to 8 eV, the mean ε₂, smoothed by 0.1 eV, has peaks of 3.8 at 2.0 eV, 5.8 at 3.2 eV, 7.1 at 5.0 eV and 6.7 at 5.8 eV.", "Light of 589 nm lies above the direct gap, so the index there is the real part of a complex one, which we haven't tested and which can change fast with the wavelength. The mean index doesn't rise from 656 nm to 486, where it is 3.05 and 3.03, so it has no Abbe number.", "Sunlight (AM1.5G) offers 47.7 mA/cm² above the band gap of 1.01 eV, of which a film 500 nm thick on a mirror, with no reflection at its front, absorbs 31.6 by direct transitions. With only the radiative loss of a perfect absorber with that gap, a film's efficiency would be 20.6%. That is as uncertain as the absorption near the edge.", "The shift exceeds the gap that it corrects, so the strength of the absorption near the edge is uncertain. Where that absorption is strong, the index is uncertain too, even at long wavelengths. In a magnet one shift for all transitions is crude, and those within an ion's own shell, which colour many such crystals, are missing. If p, d or f levels of Te form a band edge, spin–orbit coupling mixes them, which can brighten a weak or forbidden transition, though not one that parity forbids, and can shrink the spread between polarisations.", "The remaining notes are on the crystal's structure and ground state.", "The ground state's band edges weren't searched for again with spin–orbit coupling, so its gap with that may be too wide."]}, "run_times": {"this_property": ["HSE06 single point with band energies, 2 runs (24 atoms, 10 k-points, bands at 7 k-points, spin-polarised): 75 s to 1.7 min each on 32 vCPUs.", "PBEsol+U single point, 2 runs (24 atoms, 6 k-points, spin-polarised): 15 to 19 s each on 4 vCPUs (AMD EPYC).", "PBEsol+U search for the lowest filling of the orbitals (24 atoms, 6 k-points, spin-polarised, light settings): 11 min on 4 vCPUs (AMD EPYC).", "r²SCAN+rVV10 single point with independent-particle optics (24 atoms, 120 k-points, 349 bands, k·p interpolation between the k-points, spin-polarised): 4.8 min on 16 vCPUs (AMD EPYC).", "r²SCAN+rVV10 single point with independent-particle optics (24 atoms, 120 k-points, 1 k-point for the optics, 72 empty bands, spin-polarised): 1.7 min on 16 vCPUs (AMD EPYC).", "Together these used 4.1 vCPU-hours."]}}